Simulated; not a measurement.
{"formula": "Li5TcO5", "space_group": "C2/m", "property": "magnetic ground state among collinear orders", "method": {"name": "r²SCAN", "program": "dft", "known_error": "On insulators without a U in our tests, it told rightly whether a magnet has a net moment or is an antiferromagnet in 124 of 135, missed measured ordered moments by 0.4 μB on average, and gave an order to 9 of 22 that really have none. Its competing phases and elements may have used any of our builds. Put on one zero, their energies agreed within 0.13 meV per atom in nine of ten, but about one magnetic run in fifty ended in another state."}, "notes": ["The moments are spins alone, and a site's is that within a sphere whose radius is about 0.4 of its atom's shortest bond. That holds only a third to three quarters of a 4d or 5d ion's spin.", "A label such as O2 counts that element's sites, in the structure's order."], "caution": "Some of these results are doubtful; see the notes after them.", "structure": {"cell": {"a": 9.515, "b": 3.958, "c": 5.7, "beta": 108.63}, "sites": [["Li", "2a", 0, 0, 0], ["Li", "4i", 0.2944, 0, 0.1618], ["Li", "4i", 0.3129, 0, 0.6367], ["Tc", "2c", 0, 0, 0.5], ["O", "2d", 0, 0.5, 0.5], ["O", "4i", 0.1465, 0, 0.3269], ["O", "4i", 0.1557, 0, 0.8178]], "relaxed_in": "r²SCAN", "starting_structure": "a calculated one from the Alexandria database"}, "values": {"magnetic_order": "antiferromagnetic", "kind_of_order_is_decided_in_this_method": true, "net_moment_μB_per_formula_unit": 0.0, "site_moments_μB": {"Tc": [1.02, -1.02], "O2": [0.03, -0.03], "O3": [0.03, -0.03]}, "list_of_orders": [{"order": "parallel spins", "energy_meV_per_magnetic_atom": 0}, {"order": "spins opposed in none of the Tc–Tc pairs at 3.87 Å, all at 5.20 Å and none at 5.76 Å", "energy_meV_per_magnetic_atom": 10.1}, {"order": "spins opposed in none of the Tc–Tc pairs at 3.87 Å, none at 5.20 Å and all at 5.76 Å", "energy_meV_per_magnetic_atom": 11.0}, {"order": "the ground state's order (spins opposed in all of the Tc–Tc pairs at 3.87 Å, half at 5.20 Å and all at 5.76 Å)", "energy_meV_per_magnetic_atom": 11.6}]}, "ground_state": {"method": "r²SCAN", "program": "dft", "energy_above_hull_meV_per_atom": 13}, "notes_on_the_results": {"notes": ["By their coarse meshes of k-points, the list's energies can be several meV off.", "Spins are opposed in all of the Tc–Tc pairs at 3.96 Å and in half at 5.15 Å. The spins form alternating (1 1 −1) layers, 3.2 Å apart. The pairs that O bridges at over 140° are Tc–O–Tc at 3.96 Å (180°), all opposed.", "This is the lowest state found from eight collinear starts. The list's distances and energies, per Tc, are from rougher runs with fewer k-points, on the structure relaxed from parallel spins. With the two compared states relaxed and with the full k-points, this state lies 45 meV per Tc below parallel spins. The list leaves out further states, from +12.1 up.", "This order ends lower than in the list, after a relaxation that strains the crystal by up to 2.2% and shifts atoms by up to 0.07 Å.", "Without a U, the gap in r²SCAN of a compound with moments on an open d shell can be several times too narrow."]}}